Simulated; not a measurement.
{"formula": "Na2Cu2US4", "space_group": "C2/m", "property": "effective masses", "method": {"name": "r²SCAN without spin–orbit coupling or phonons, as the bare bands' conductivity masses, averaged over each edge's carriers at 300 K", "program": "The DFT code and BoltzTraP2 26.3.1"}, "notes": ["A carrier's mass is the harmonic mean over directions.", "The distance to the next band is the least at one k-point, among the states within 0.1 eV of the edge.", "The moments are held in their order, which a real crystal may have lost at 300 K. Another order, even of nearly the same energy, can halve or double a heavy mass.", "Values are capped at 50 mₑ. A heavier mass is only rough, and the interpolation's noise can make it far too light.", "In reality an actinide's 5f bands are much changed by spin–orbit coupling and by correlation, which are left out, so the figures for any edge that is made of them are only a rough guide.", "The remaining notes are on the crystal's structure and ground state.", "A partly filled 5f shell has several states in r²SCAN, and a calculation can end in one that is up to 0.1 eV per atom above the lowest, with another gap and another ranking of the magnetic orders.", "The ground state's moments on uranium are the spins alone, without the orbital moments that spin–orbit coupling brings. The real moments on uranium, and their order, may be quite different, or they may vanish.", "r²SCAN puts the filled 5f levels of uranium too high and the empty ones too low, so the real gap may be much wider than r²SCAN's.", "With spin–orbit coupling a gap in r²SCAN is usually too narrow, so it needn't be nearer the real one than the gap without.", "r²SCAN can choose the wrong magnetic order, or give one to a crystal that really has none."], "caution": "Some of these results are doubtful; see the notes after them.", "structure": {"cell": {"a": 14.068, "b": 3.875, "c": 7.25, "beta": 114.23}, "sites": [["Na", "4i", 0.1338, 0, 0.5652], ["Cu", "4i", 0.3166, 0, 0.0119], ["U", "2a", 0, 0, 0], ["S", "4i", 0.2101, 0, 0.1964], ["S", "4i", 0.4864, 0, 0.252]], "relaxed_in": "r²SCAN", "starting_structure": "a calculated one from the Alexandria database"}, "values": {"electron_mass_mₑ": 10, "electron_masses_by_direction_mₑ": {"along b": 4.3, "at 4° from a": 20, "at 4° from the normal to the ab plane": "over 50"}, "electron_density_of_states_mass_mₑ": 9.5, "effective_density_of_conduction_states_at_300_K_per_cm3": 7.4e+20, "distance_to_the_next_conduction_band_of_its_spin_eV": 0.12, "hole_mass_mₑ": 1.5, "hole_masses_by_direction_mₑ": {"along b": 0.52, "at 21° from c": "over 50", "at 15° from [101]": "over 50"}, "hole_density_of_states_mass_mₑ": 5.7, "effective_density_of_valence_states_at_300_K_per_cm3": 3.4e+20, "distance_to_the_next_valence_band_of_its_spin_eV": 0.46}, "ground_state": {"method": "r²SCAN", "program": "dft", "energy_above_hull_meV_per_atom": 8, "magnetic_order": "antiferromagnetic", "kind_of_order_is_decided_in_this_method": false}, "notes_on_the_results": {"notes": ["Electrons: 4.33 mₑ along b, 20.5 at 4° from a and 120 at 4° from the normal to the ab plane, with a harmonic mean of 10.4. Their density-of-states mass, with all bands and valleys, is 9.52 mₑ. At the edge's own wavevector, the next band of its spin lies 0.19 eV higher. Among the states within 0.1 eV of the edge, that vertical distance falls to about 0.12 eV.", "Holes: 0.52 mₑ along b, 4800 at 21° from c and 15000 at 15° from [101], with a harmonic mean of 1.55. Their density-of-states mass, with all bands and valleys, is 5.68 mₑ. At the edge's own wavevector, the next band of its spin lies 0.57 eV lower. Among the states within 0.1 eV of the edge, that vertical distance falls to about 0.46 eV.", "HSE06 puts a band edge in another valley, so the masses may differ from these.", "The gap of these bands, 0.52 eV, is well under HSE06's, 2.05, so their edges may be other states than the real ones, or have other shapes.", "The magnetic cell is twice as large as the crystal's primitive cell. That folds the bands, so the next band can be the same one, brought from another wavevector.", "The remaining notes are on the crystal's structure and ground state.", "The magnetic order is undecided, since the lowest states are too close to rank with confidence.", "The gap depends on the order: in r²SCAN and on the same k-points, another state, with a net moment of 2.0 μB per formula unit, has a gap that is 0.19 eV narrower."], "on_the_method": {"known_error": "We have no test on magnets or on bands as narrow as its electrons', whose masses depend strongly on the functional, and whose real carriers often hop as small polarons."}}, "run_times": {"this_property": ["r²SCAN single point with band energies, 6 runs (18 atoms, 120 k-points, spin-polarised): from 21 s (bands at 1 k-point) to 1.7 min (bands at 320 k-points) on 16 vCPUs, summing to 5.7 min.", "BoltzTraP2, band interpolation and Boltzmann transport (18 atoms, 10 bands, 461 irreducible k-points): 7 s on 4 vCPUs (Intel Xeon).", "Together these used 91 vCPU-minutes."]}}